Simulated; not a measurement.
{"formula": "CaCuSb", "space_group": "P6_3/mmc", "property": "point defect", "of": {"defect": "Sb vacancy"}, "method": {"name": "r²SCAN supercell at one k-point, searched from several starting structures in PBEsol, corrected for its size, and set against HSE06's band edges", "program": "VASP 6.6.1, with our DFT code for the band edges and the permittivity, and pydefect 0.10.1 for the correction", "known_error": "Seven anion vacancies' levels were 0.6 eV from measured ones on average; formation energies were 0.5 eV off for Schottky and Frenkel pairs, nearly all in halides, and a like calculation of neutral oxygen vacancies was 0.8 eV off; those tests had no host whose gap r²SCAN closes."}, "notes": ["Charges from +3 to −3 were calculated, in a supercell of 48 atoms whose images lie 11.3 Å apart. There, at one mean-value k-point, away from Γ, VASP relaxed 20 defect structures with PBEsol, and then, with r²SCAN, the best at each charge that the defect held. A relaxation stops, often at its first step in the second functional, once it is predicted to gain under 4 meV more in the first or 8 meV in the second, and that gain is counted. One that runs out of steps may have up to 50 meV left. The size correction (after Kumagai and Oba) uses a static permittivity of 18 to 24 by axis, from our DFT code's perturbation theory with r²SCAN. That functional gives this crystal next to no gap, so the permittivity is a rough one, from a coarse k-mesh that avoids the points of high symmetry, and with the response to a field in HSE06."], "caution": "Some of these results are doubtful; see the notes after them.", "structure": {"cell": {"a": 4.432, "c": 8.241}, "sites": [["Ca", "2a", 0, 0, 0], ["Cu", "2c", "1/3", "2/3", 0.25], ["Sb", "2d", "1/3", "2/3", 0.75]], "relaxed_in": "r²SCAN", "starting_structure": "a measured one from the Crystallography Open Database"}, "values": {"host_band_gap_eV": 0.29, "stable_charges": [0, -1, -2], "further_charges_may_be_stable": true, "transition_levels": [{"charges": "0/-1", "above_valence_band_eV": null, "below_conduction_band_eV": null}, {"charges": "-1/-2", "above_valence_band_eV": 0.17, "below_conduction_band_eV": 0.12}], "formation_energy_with_fermi_level_at_valence_band_top_eV": {"0": null, "-1": 1.77, "-2": 1.94, "-3": 2.63}, "formation_energy_with_fermi_level_in_mid_gap_eV": 1.62, "growth_for_these_energies": {"favours_the_defect": "most", "chemical_potentials_from_elements_at_0_K_eV": {"Sb": -0.98}, "in_equilibrium_with": ["elemental Cu", "solid Ca₁₆Sb₁₁ from Alexandria"]}, "opposite_growth": {"chemical_potentials_from_elements_at_0_K_eV": {"Sb": 0.0}, "in_equilibrium_with": ["elemental Sb"], "adds_to_formation_energy_eV": 0.98}, "unpaired_electrons": {"-1": 0, "-2": 1}}, "ground_state": {"method": "r²SCAN", "program": "our DFT code", "energy_above_hull_meV_per_atom": 0, "magnetic_order": "none"}, "notes_on_the_results": {"notes": ["Aligned by the mean electrostatic potential, HSE06's valence-band top lies 0.22 eV below r²SCAN's, and its conduction-band bottom 0.09 eV above r²SCAN's, whose bands overlap by 0.01 eV with the supercell's settings. Since its bands meet or nearly do, r²SCAN's edges needn't be the same states as HSE06's, so whatever rests on them is rough. Spin–orbit coupling is left out, and may narrow that gap by up to a few tenths of an eV. Unless it is said below, a deep level stays put while those edges move, so its depth changes by that edge's shift.", "The level (0/−1) isn't settled: at a charge of 0, not every starting structure settled in the search for a distortion that traps its hole. It isn't known whether the defect can turn positive.", "At a charge of −1, one Cu atom nearby moves 2.7 Å, into the empty site, and then has 2 Cu at 2.38 Å and 6 Ca at 2.99 to 3.31 Å. At a charge of −2, with one unpaired electron, one Cu atom nearby moves 2.7 Å, into the empty site, and then has 2 Cu at 2.38 Å and 6 Ca at 2.97 to 3.25 Å.", "That near the conduction-band bottom, and at so high a charge, (−1/−2) may not lie in the gap at all, given the error of the correction for the cell's size.", "These further numbers aren't settled. By r²SCAN's own states, at +1, 0, −1, −2 and −3, (0/−1) lies 0.46 eV inside the valence band. A carrier in a wide orbital is counted from its band edge there, and moves with it from r²SCAN to HSE06. The energy of so spread a hole depends on the cell. At its one k-point, the perfect crystal's highest filled level lies 0.68 eV below the valence-band top.", "These numbers aren't settled, and are only for information. With the Fermi level at the valence-band top, the formation energy came out at 1.77 eV or less at a charge of 0. A bound isn't a run's energy, but that of the next charge with a weakly bound carrier added.", "With the Fermi level at the valence-band top, the formation energy is 2.98 eV at a charge of +1. By these runs that charge is never stable, and in a larger cell the defect may not keep it.", "At a charge of −3, where it isn't stable, the last carriers may be the band's own, which only so small a cell holds near the defect. The size correction reaches 1.6 eV, so the energy at a charge of −3 is less sure. At a charge of −1 and −2 it has in effect become Cu on Sb's site beside a vacancy of Cu. No barrier to that change was calculated, so a plain vacancy may persist, with other levels. Only the nearest neighbours are listed, so longer bonds may be left out.", "The remaining notes are on the crystal's structure and ground state.", "The ground state's bands, in r²SCAN, touch or overlap only slightly, and that functional can close a real gap.", "Spin–orbit coupling takes the ground state's density of states at the Fermi level from 0.02 to 0.06 per eV per atom."]}, "run_times": {"this_property": ["Our DFT code, r²SCAN single point (6 atoms, 75 k-points): 5 s on 4 vCPUs (AMD EPYC).", "Our DFT code, HSE06 single point with band energies (6 atoms, 144 k-points, bands at 1 k-point): 30 s on 16 vCPUs (AMD EPYC).", "Our DFT code, r²SCAN single point with band energies (6 atoms, 196 k-points, bands at 4 k-points): 7 s on 4 vCPUs (AMD EPYC).", "Our DFT code, r²SCAN DFPT permittivity and Born charges with their ground state, stopped by an error (6 atoms, 75 k-points): 51 s on 16 vCPUs (AMD EPYC).", "Our DFT code, HSE06 DFPT permittivity and Born charges with their ground state (6 atoms, 75 k-points): 12 min on 16 vCPUs (AMD EPYC).", "Our DFT code, r²SCAN DFPT Γ-point phonons with their ground state (6 atoms, 75 k-points): 8.6 min on 4 vCPUs (AMD EPYC).", "pydefect, finite-size charge corrections, 22 runs: 2 to 4 s each on 4 vCPUs, summing to 58 s.", "Its runs, timed or not, include those on the perfect crystal, and any on an element, but not those behind its hull of competing phases."]}}